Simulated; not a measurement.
{"formula": "Sb(HF2)F4", "space_group": "C2/m", "property": "Mössbauer parameters", "of": {"nucleus": "121Sb"}, "method": {"name": "r²SCAN+rVV10", "program": "dft", "known_error": "In our tests its isomer shifts missed 16 measured ones by 0.5 mm/s on average, and its quadrupole couplings missed 83 measured ones of various elements, three of them Sb's, by 10% in the median."}, "notes": ["The parameters are for atoms at rest. Velocities are for the γ ray of 37.13 keV. The coupling is eQVzz, for the ground level's tabulated quadrupole moment Q of −543 mb (Stone, IAEA, INDC(NDS)-0833, 2021).", "The isomer shift is against InSb, from the density at the nucleus by a straight line that is fitted to the measured shifts of 16 sites. In our tests that line put InSb itself at +0.47 mm/s, and not at zero. How well it ranks similar crystals hasn't been tested.", "Spin–orbit coupling is left out, which can move the gradients at and beside Sb. In our tests it moved some heavy elements' by next to nothing, and Bi's in Bi₂Se₃ by over half.", "The remaining notes are on the crystal's structure and ground state.", "The gap of a halide in r²SCAN+rVV10 is typically 25 to 35% too narrow, by our tests."], "structure": {"cell": {"a": 5.09, "b": 8.345, "c": 5.275, "beta": 114.62}, "sites": [["Sb", "2a", 0, 0, 0], ["H", "2d", 0, 0.5, 0.5], ["F", "4i", 0.4188, 0, 0.2628], ["F", "8j", 0.0671, 0.156, 0.7818]], "relaxed_in": "r²SCAN+rVV10", "starting_structure": "a calculated one from the Alexandria database"}, "values": {"sites": {"Sb": {"isomer_shift_mm_per_s": 9.38, "quadrupole_coupling_mm_per_s": -11.81, "Vzz_1e21_V_per_m2": 26.9, "asymmetry": 0.05, "Vzz_axis": "towards a neighbouring F"}}}, "ground_state": {"method": "r²SCAN+rVV10", "program": "dft", "energy_above_hull_meV_per_atom": 9, "magnetic_order": "none"}, "notes_on_the_results": {"notes": ["By Löwdin's projections, Sb's valence shell holds 0.89 s and 1.44 p electrons, of which the p orbital along the axis of Vzz holds 0.48 electrons, and the two across it 0.48 each on average. These counts move charge from anions to cations, so they compare only between sites with like neighbours, and to about 0.03 electron. In our tests an imbalance of under 0.2 electron followed the gradient poorly. In a few test crystals an s electron was worth about −19 mm/s of shift, and a p electron +1."]}, "run_times": {"this_property": ["r²SCAN+rVV10 single point with electric field gradients (8 atoms, 360 k-points): 19 s on 4 vCPUs (Intel Xeon).", "r²SCAN+rVV10 single point (8 atoms, 360 k-points): 26 s on 4 vCPUs (Intel Xeon).", "Together these used 3.0 vCPU-minutes."]}}